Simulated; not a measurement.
{"formula": "Mg6CdZnO8", "space_group": "P4/mmm", "property": "Seebeck coefficient against doping and temperature", "of": {"carriers": "electrons"}, "method": {"name": "Boltzmann equation at a constant relaxation time, on HSE06's bands with spin–orbit coupling, as our own script fitted them to its levels and r²SCAN's", "program": "The DFT code and BoltzTraP2 26.3.1", "known_error": "In our only tests with gaps over 1 eV in r²SCAN, on three oxides and TiCoSb, whose gaps reach 2.2 eV, it fell short of all 14 measured coefficients, typically by a third. Our checks add no k-points between the lines that a note describes, so a value can occasionally be off by several times what they show, above all where many bands cross near an edge, as in a supercell."}, "notes": ["Each mass is that of one parabolic band with as many electrons and the same conductivity or Seebeck coefficient.", "The values without an axis are for grains of all orientations side by side.", "While one sign of carrier conducts, the coefficient depends on how the relaxation time changes with energy, and not on its length. The second set of values has scattering in proportion to the density of states, which in doped crystals missed measurements by more, nearly always falling short, and sometimes had the wrong sign.", "The highest power factor is sought among the dopings of 10¹⁷ to 10²¹ per cm³ that give the coefficient the carriers' own sign, and leave the Fermi level within 0.5 eV of the gap.", "Doping only moves the Fermi level in the static crystal's bands, which is crude at 10²¹ per cm³. Phonon drag and polarons are left out, and whether the crystal can be so doped or so heated isn't calculated.", "The remaining notes are on the crystal's structure and ground state.", "The gap of an oxide of Zn, Cd, In or tetravalent Sn in r²SCAN is often half the real one."], "caution": "Some of these results are doubtful; see the notes after them.", "values": {"net_doping_per_cm3": [1e+18, 1e+19, 1e+20, 1e+21], "seebeck_coefficient_microvolt_per_K": {"300 K": [-338, -155, -42, null], "600 K": [-428, -235, -82, null], "900 K": [-481, -286, -116, null]}, "seebeck_coefficient_with_scattering_by_density_of_states_microvolt_per_K": {"300 K": [-295, -118, -26, null], "600 K": [-381, -191, -52, null], "900 K": [-432, -239, -78, null]}, "seebeck_coefficient_by_axis_microvolt_per_K": {"a": {"300 K": [-338, -155, -43, null], "600 K": [-428, -235, -82, null], "900 K": [-481, -286, -116, null]}, "c": {"300 K": [-338, -155, -42, null], "600 K": [-427, -235, -82, null], "900 K": [-480, -285, -115, null]}}, "conductivity_over_relaxation_time_1e18_per_ohm_m_s": {"300 K": [0.093, 0.93, 8.6, null], "600 K": [0.091, 0.9, 8.6, null], "900 K": [0.089, 0.88, 8.4, null]}, "conductivity_over_relaxation_time_by_axis_1e18_per_ohm_m_s": {"a": {"300 K": [0.094, 0.93, 8.7, null], "600 K": [0.092, 0.91, 8.7, null], "900 K": [0.09, 0.89, 8.5, null]}, "c": {"300 K": [0.092, 0.91, 8.5, null], "600 K": [0.089, 0.89, 8.4, null], "900 K": [0.087, 0.86, 8.2, null]}}, "fermi_level_above_the_conduction_band_bottom_eV": {"300 K": [-0.03, 0.04, 0.25, null], "600 K": [-0.13, 0.01, 0.24, null], "900 K": [-0.24, -0.05, 0.23, null]}, "conductivity_mass_in_electron_masses": {"300 K": [0.3, 0.3, 0.33, null], "600 K": [0.31, 0.31, 0.33, null], "900 K": [0.32, 0.32, 0.33, null]}, "seebeck_mass_in_electron_masses": {"300 K": [0.3, 0.3, 0.31, null], "600 K": [0.3, 0.3, 0.31, null], "900 K": [0.3, 0.3, 0.31, null]}, "highest_power_factor_over_relaxation_time_1e10_W_per_m_K2_s": {"300 K": 2.3, "600 K": 6.3, "900 K": 11}, "doping_at_that_power_factor_per_cm3": {"300 K": 1e+19, "600 K": 4e+19, "900 K": 8e+19}, "seebeck_coefficient_at_that_power_factor_microvolt_per_K": {"300 K": -132, "600 K": -131, "900 K": -132}, "gap_of_these_bands_eV": 2.95}, "structure": {"cell": {"a": 4.32, "c": 8.57}, "sites": [["Mg", "1a", 0, 0, 0], ["Mg", "1b", 0, 0, 0.5], ["Mg", "4i", 0, 0.5, 0.2565], ["Cd", "1c", 0.5, 0.5, 0], ["Zn", "1d", 0.5, 0.5, 0.5], ["O", "2e", 0, 0.5, 0.5], ["O", "2f", 0, 0.5, 0], ["O", "2g", 0, 0, 0.25], ["O", "2h", 0.5, 0.5, 0.2651]], "relaxed_in": "r²SCAN", "starting_structure": "a calculated one from the Materials Project"}, "ground_state": {"method": "r²SCAN", "program": "dft", "energy_above_hull_meV_per_atom": 79, "magnetic_order": "none"}, "notes_on_the_results": {"notes": ["The bands are r²SCAN's, corrected by a fit to HSE06's own levels at 40 k-points. Near the edges the fit misses a point that is left out of it by about 1 meV, on average.", "The bands have a gap of 2.95 eV, against a gap of 2.07 eV in r²SCAN with spin–orbit coupling.", "Within 0.3 eV of their bottom, the conduction bands have minima at Γ (one valley).", "The sums count the calculated bands' states within 1.2 eV of the band edges, with BoltzTraP2's limit on the Fermi function's argument (fd._FD_XMAX) set to 60. For the second set, our script finds the mean squared velocity at each energy in bins of 0.005 meV, on up to eight randomly shifted k-meshes.", "BoltzTraP2 interpolated the bands from 278 k-points that symmetry leaves distinct, and misses further points near the edges by about 1 meV. The crystal's lattice planes lie up to 8.6 Å apart, so each k-point near a band edge was put on a line of 12 across the zone, at right angles to those planes. As a check, the sums were repeated with lines of half as many, and with a Fourier series that is smoother from one line to the next, each time with other random shifts. That changes the given tables of Seebeck coefficients and conductivities by 4% or less, with a coefficient's size taken as at least 86 μV/K and at most 500.", "A null Seebeck coefficient at one doping is where the Fermi level would lie over 0.5 eV beyond the gap, which wasn't calculated."]}, "run_times": {"this_property": ["r²SCAN+SOC single point with band energies, 4 runs (16 atoms, 64 k-points): from 9 s (bands at 10 k-points) to 19 s (bands at 88 k-points) on 16 vCPUs (AMD EPYC), summing to 56 s.", "Gaussian-process model of a hybrid's correction to the bands, 3 runs: 1 s each on 4 vCPUs (Intel Xeon), summing to 3 s.", "HSE06+SOC single point with band energies, 3 runs (16 atoms, 32 k-points, light settings): from 55 s (bands at 9 k-points) to 68 s (bands at 12 k-points) on 16 vCPUs (AMD EPYC), summing to 3.2 min.", "r²SCAN+SOC single point with band energies, 2 runs (16 atoms, 64 k-points, bands at 68 k-points): 33 to 38 s each on 16 vCPUs (Intel Xeon).", "BoltzTraP2, band interpolation and Boltzmann transport, 3 runs (16 atoms, 4 bands): from 7 s (278 irreducible k-points) to 9 s (208 irreducible k-points) on 4 vCPUs (AMD EPYC), summing to 25 s.", "BoltzTraP2, band interpolation and search for valleys (16 atoms, 4 bands, 148 irreducible k-points): 2 s on 4 vCPUs (AMD EPYC).", "Together these used 87 vCPU-minutes."]}}